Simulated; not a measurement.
{"formula": "V5MoSi2", "space_group": "P-4m2", "property": "relaxed structure and formation energy", "method": {"name": "r²SCAN", "program": "dft", "known_error": "On magnetic metals in our tests, it missed measured formation enthalpies by 0.08 eV per atom and volumes by 2% on average. Its competing phases and elements may have used any of our builds. Put on one zero, their energies agreed within 0.13 meV per atom in nine of ten, but about one magnetic run in fifty ended in another state."}, "notes": ["A learned potential took the relaxation's first steps, and DFT finished it. No distortion of lower symmetry was looked for, except any that an order of spins or orbitals brings, so the crystal may be unstable against one.", "The hull is built from a list of measured and predicted phases of these elements, in the same method. Most of those were relaxed by a learned potential and then loosely by DFT, which in a few left the potential's cell as it was.", "In our tests the cohesive energies of 22 transition metals missed by 0.4 eV per atom on average, and a compound carries its elements' errors in proportion.", "The states at the Fermi level are averaged over about 0.1 eV.", "A label such as V1 counts that element's sites, in the structure's order.", "The formation energy is relative to bcc V, bcc Mo and diamond Si.", "Our list of phases has no other structure of this formula, so none was compared."], "caution": "Some of these results are doubtful; see the notes after them.", "structure": {"cell": {"a": 4.704, "c": 4.728}, "sites": [["V", "1a", 0, 0, 0], ["V", "4k", 0.2526, 0.5, 0.2516], ["Mo", "1d", 0, 0, 0.5], ["Si", "2g", 0, 0.5, 0.7565]], "relaxed_in": "r²SCAN", "before_relaxation": {"source": "a calculated one from the Open Quantum Materials Database", "space_group": "P-4m2", "cell": {"a": 4.703, "c": 4.765}, "sites": [["V", "1a", 0, 0, 0], ["V", "4k", 0.2521, 0.5, 0.2517], ["Mo", "1d", 0, 0, 0.5], ["Si", "2g", 0, 0.5, 0.7574]]}}, "values": {"formation_energy_eV_per_atom": -0.513, "energy_above_hull_meV_per_atom": 2, "cohesive_energy_eV_per_atom": 5.3, "band_gap_eV": 0.0, "states_at_fermi_level_per_eV_per_atom": 1.11, "unenhanced_sommerfeld_coefficient_mJ_per_K2_per_mol_of_atoms": 2.62, "density_g_per_cm3": 6.46, "volume_Å3_per_atom": 13.08, "magnetic_order": "ferromagnetic", "kind_of_order_is_decided_in_this_method": false, "net_moment_μB_per_formula_unit": 0.64, "dimensions_of_bonding": 3, "is_polar": false, "nearest_neighbours_Å": {"V–V": 2.33, "V–Mo": 2.36, "V–Si": 2.62}, "neighbours": {"V1": "2 Mo at 2.36 Å (180° apart), 4 Si at 2.62 Å and 8 V at 2.89 Å", "V2": "8 V (2 at 2.33 to 2.38 and 6 at 2.87 to 2.89 Å), 4 Si (2 at 2.62, 1 at 2.63 and 1 at 2.67 Å) and 2 Mo at 2.88 Å", "Mo": "10 V (2 at 2.36 and 8 at 2.88 Å) and 4 Si at 2.65 Å", "Si": "10 V (6 at 2.62, 2 at 2.63 and 2 at 2.67 Å) and 2 Mo at 2.65 Å [icosahedron]"}, "lowest_mixture_of_other_formulas": [{"formula": "V3Si", "space_group": "Pm-3n", "share_of_atoms": 0.5, "formation_energy_eV_per_atom": -0.509, "structure_is_from": "the Materials Project"}, {"formula": "V2MoSi", "space_group": "Ama2", "share_of_atoms": 0.5, "formation_energy_eV_per_atom": -0.521, "structure_is_from": "OQMD"}], "energy_above_that_mixture_meV_per_atom": 2}, "notes_on_the_results": {"notes": ["The relaxed crystal is itself among the listed phases, one from OQMD.", "The magnetic order is undecided, since the lowest states are too close to rank with confidence. DFT often gives a metal weak moments that the real one lacks, so this one's may not be real."]}, "run_times": {"relaxation_and_ground_state": ["The learned potential PET-OMat, first guess at the structure, which DFT may not use (8 atoms): 10 s on 4 vCPUs (AMD EPYC).", "r²SCAN single point, 11 runs: from 8 s (8 atoms, 320 k-points, light settings) to 92 s (16 atoms, 196 k-points, spin-polarised, light settings) on 4 vCPUs (AMD EPYC), summing to 4.9 min.", "r²SCAN single point (16 atoms, 160 k-points, spin-polarised, light settings): 24 s on 16 vCPUs (AMD EPYC).", "r²SCAN relaxation (8 atoms, 360 k-points, spin-polarised, 5 steps): 15 s on 16 vCPUs (AMD EPYC).", "r²SCAN single point with band energies (8 atoms, 864 k-points, bands at 207 k-points, spin-polarised): 21 s on 16 vCPUs (AMD EPYC).", "Together these used 36 vCPU-minutes."]}}